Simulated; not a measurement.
{"formula": "NdOs4Sb12", "space_group": "Im-3", "property": "vacancy", "of": {"defect": "Sb vacancy", "charge": 0}, "method": {"name": "r²SCAN supercell, relaxed in a fixed cell", "program": "our DFT code", "known_error": "In 25 pure metals the vacancy's energy was 0.3 eV from the measured one on average and up to 1.1 eV off; no alloy or metallic compound was checked, and of magnetic compounds only two oxides, whose O vacancies were 0.3 and 0.9 eV too high."}, "notes": ["It is in a supercell of 51 atoms that repeats every 9.4 Å.", "The 4f electrons of Nd are held in the core, so their moments are left out, and their number can't change beside a vacancy.", "In the compound the chemical potential of Sb is at most its element's, and wherever it is lower, the vacancy costs less by as much.", "The values leave out spin–orbit coupling.", "The remaining notes are on the crystal's structure and ground state.", "Nd is calculated as trivalent, with its 4f electrons held in the core, so their moment and levels are left out. Its PAW file is pslibrary's, regenerated with an added f projector that was set by agreement with VASP.", "The ground state's values with spin–orbit coupling are our DFT code's without it, plus the changes that VASP finds in r²SCAN, since our DFT code can't add it with our PAW files that hold 4f electrons in the core."], "values": {"formation_energy_with_its_atom_put_in_its_element_eV": 2.68, "the_same_with_no_atom_moved_eV": 3.32, "element_as": "rhombohedral Sb (space group R-3m)", "change_of_net_moment_without_4f_moments_muB": 0.0}, "structure": {"cell": {"a": 9.362}, "sites": [["Nd", "2a", 0, 0, 0], ["Os", "8c", 0.25, 0.25, 0.25], ["Sb", "24g", 0, 0.1565, 0.3396]], "relaxed_in": "r²SCAN", "starting_structure": "a calculated one from the Materials Project"}, "ground_state": {"method": "r²SCAN", "program": "our DFT code", "energy_above_hull_meV_per_atom": 0, "magnetic_order_without_4f_moments": "none"}, "notes_on_the_results": {"notes": ["Relaxing moves the nearest atoms: 2 Os by 0.14 Å outwards; 2 Sb by 0.22 Å outwards on average.", "A learned potential (PET-OMat) gave DFT its first guess. It finds the crystal itself ready to distort, which may be its own error, so it didn't look for other minima, and one may be lower. From the undistorted crystal, DFT reached the same energy.", "The remaining notes are on the crystal's structure and ground state.", "The ground state's Fermi level lies about 0.6 eV below a gap of about 0.4 eV, with 1 hole between them for every 17 atoms."]}, "run_times": {"this_property": ["The learned potential PET-OMat, relaxations of a supercell with a vacancy (50 atoms, 1 defect position): 58 s on 16 vCPUs (AMD EPYC).", "Our DFT code, r²SCAN relaxation in a fixed cell, 3 runs (15 k-points): from 58 s (51 atoms, 5 steps) to 81 s (50 atoms, 9 steps) on 16 vCPUs (AMD EPYC), summing to 3.6 min.", "Our DFT code, r²SCAN single point, 8 runs: from 27 s (17 atoms, 432 k-points) to 4.5 min (50 atoms, 144 k-points) on 16 vCPUs (AMD EPYC), summing to 14 min.", "Our DFT code, r²SCAN single point (17 atoms, 45 k-points): 20 s on 4 vCPUs (AMD EPYC).", "Together these used 5.0 vCPU-hours.", "Its runs, timed or not, include those on the perfect crystal, but not any shared ones behind its element's energy."]}}